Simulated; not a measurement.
{"formula": "Ca2Pt3O8", "space_group": "R-3m", "property": "point defect", "of": {"defect": "interstitial O"}, "method": {"name": "HSE06 supercell at one k-point, with the atoms held where r²SCAN left them after a search in PBEsol, and corrected for its size", "program": "VASP 6.6.1, with our DFT code for the band gap and the permittivities, and pydefect 0.10.1 for the correction", "known_error": "This sort of defect wasn't checked systematically, but donors' levels deeper than 0.1 eV were 0.3 eV from measured ones on average, and anion vacancies' 0.5 eV."}, "notes": ["Charges from 0 to −2 were calculated, in a supercell of 78 atoms whose images lie 10.8 Å apart. There, at one mean-value k-point, away from Γ, VASP relaxed 13 defect structures with PBEsol, and then, with r²SCAN, the best at each charge that the defect held. A relaxation stops, often at its first step in the second functional, once it is predicted to gain under 4 meV more in the first or 8 meV in the second, and that gain is counted. One that runs out of steps may have up to 50 meV left. The size correction (after Kumagai and Oba) uses a static permittivity of 7.4 to 9.5 by axis.", "Each charge's spin was chosen at a k-point that splits degenerate levels, and in PBEsol unless another came close there, so a higher one may be the true one. Only its likeliest places were calculated, so a lower one may have been missed. Only the nearest neighbours are listed, so longer bonds may be left out.", "In such a compound of Pt, HSE06's gap may be too wide as well as too narrow, and the levels' depths err with it.", "The remaining notes are on the crystal's structure and ground state.", "In our tests on compounds of Rh, Ir, Pd, Pt or Au with oxygen or a halogen, the gap in r²SCAN was typically 30 to 50% narrower than HSE06's, which may itself be too wide."], "caution": "Some of these results are doubtful; see the notes after them.", "structure": {"cell": {"a": 6.223, "c": 15.366}, "sites": [["Ca", "6c", 0, 0, 0.3548], ["Pt", "9d", 0.5, 0, 0.5], ["O", "6c", 0, 0, 0.1045], ["O", "18h", 0.149, 0.851, 0.2377]], "relaxed_in": "r²SCAN", "starting_structure": "a measured one from the Crystallography Open Database"}, "values": {"host_band_gap_eV": 2.91, "stable_charges": null, "transition_levels": [{"charges": "0/-1", "above_valence_band_eV": null, "below_conduction_band_eV": null}]}, "ground_state": {"method": "r²SCAN", "program": "our DFT code", "energy_above_hull_meV_per_atom": 0, "magnetic_order": "none"}, "notes_on_the_results": {"notes": ["VASP then ran HSE06 on three of the defect's structures and on the perfect cell, with the atoms held. Those are the states that were stable in r²SCAN or might become so, and the hybrid hasn't tested any other charge. The valence-band top is the perfect cell's highest level, moved by r²SCAN's step from its k-point to the true top, and the gap of 2.9 eV is HSE06's by our DFT code. These values leave out spin–orbit coupling, which widens the ground state's gap by 0.06 eV.", "The study in r²SCAN has these doubts. At a charge of −1, but for the move of the conduction-band bottom to HSE06's, electrons are bound hardly more deeply than in the perfect crystal, if at all, and may lie on the host. So that charge isn't counted. Whether a charge more negative than 0 is stable isn't known, since that turns on an energy that this method can't give. The hybrid ran only on its structures, so a level beside a charge of −1 isn't settled here either.", "As the Fermi level rises through the gap, the defect's charge seems to go from 0 to −1. (0/−1) isn't settled, and came out 2.56 eV above the valence-band top and 0.35 eV below the conduction-band bottom. No positive state was found to be stable in the gap.", "Counting from the valence-band top, the study from r²SCAN's energies, in the same gap, has (0/−1) at 2.35 eV. Not all of that study's levels are settled.", "At a charge of −1, with one unpaired electron and 52% of the atoms' spin on one Pt, it has 1 O at 1.42 Å. At a charge of 0, it has 1 O at 1.46 Å.", "At a charge of −1, HSE06 leaves a force of 1.7 eV/Å, net of any in the perfect cell, on an atom, so that state might gain up to some tenths of an eV by relaxing.", "No run was made at a positive charge, since the search stops where PBEsol shows no level of the defect's own for more holes, so such a state isn't ruled out.", "The remaining notes are on the crystal's structure and ground state.", "Learned potentials relaxed some other structures of this formula and put them higher, and DFT didn't calculate them, so one may still be lower."]}, "run_times": {"this_property": ["Our DFT code, r²SCAN single point (13 atoms, 4×4×4 k-mesh): 6 s on 4 vCPUs (AMD EPYC).", "Our DFT code, HSE06 single point with band energies (13 atoms, 108 k-points, bands at 2 k-points): 61 s on 16 vCPUs (AMD EPYC).", "Our DFT code, r²SCAN single point with band energies (13 atoms, 5×5×5 k-mesh, bands at 4 k-points): 7 s on 4 vCPUs (AMD EPYC).", "Our DFT code, r²SCAN DFPT Γ-point phonons, permittivity and Born charges with their ground state (13 atoms, 108 k-points, further k-points of its own for the field's response): 32 s on 16 vCPUs (AMD EPYC).", "pydefect, finite-size charge corrections, 10 runs: 2 to 3 s each on 4 vCPUs (AMD EPYC), summing to 23 s.", "Its runs, timed or not, include those on the perfect crystal, and the semilocal search for the defect's structures."]}}